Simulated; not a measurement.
{"formula": "Cu2HgO4", "space_group": "I4_1/a", "property": "band gap under pressure", "method": {"name": "r²SCAN, from cells of slightly less and more volume with the shape and atoms relaxed, at 0 K", "program": "dft", "known_error": "In our tests of r²SCAN on nine mostly stiff crystals without moments, the gap's dE/d ln V was on average 1.0 eV from the measured one and its dE/dP 7 meV per GPa, though a soft crystal's error per GPa can be many times that."}, "notes": ["The slopes leave out spin–orbit coupling, which can change them."], "caution": "Some of these results are doubtful; see the notes after them.", "structure": {"origin_choice": 2, "cell": {"a": 5.762, "c": 9.348}, "sites": [["Cu", "8c", 0, 0, 0], ["Hg", "4b", 0, 0.25, 0.625], ["O", "16f", 0.1367, 0.0211, 0.824]], "relaxed_in": "r²SCAN", "starting_structure": "a calculated one, made by putting other elements into a structure from the Materials Project or the Crystallography Open Database and relaxing it with the learned potential PET-OMat"}, "values": {"gap_slope_with_pressure_meV_per_GPa": -0.5, "gap_slope_with_log_volume_eV": 0.06, "least_direct_gap_slope_with_log_volume_eV": -0.04, "hydrostatic_bulk_modulus_GPa": 136}, "ground_state": {"method": "r²SCAN", "program": "dft", "energy_above_hull_meV_per_atom": 0, "band_gap_eV": 0.46, "band_gap_with_spin_orbit_eV": 0.44, "magnetic_order": "none"}, "notes_on_the_results": {"notes": ["With 2% less and more volume (steps of 0.02 in ln V), and the shape and atoms relaxed, the pressure changes by +2.87 and −2.59 GPa, which is a bulk modulus of 136 GPa. Each 1% of volume changes a by 0.46% and c by 0.08%.", "The r²SCAN gap changes by −3 meV when squeezed and by 0 meV when stretched, so dE/d ln V is 0.06 eV and dE/dP is −0.5 meV per GPa. The two sides differ, so that slope is rough.", "The least direct gap changes by 0 meV when squeezed and by −2 meV when stretched, so its dE/d ln V is −0.04 eV and its dE/dP is 0.3 meV per GPa. The two sides differ, so that slope is rough.", "A slope of under 1 eV in the volume is within the method's error, so even its sign is unsure.", "The remaining notes are on the crystal's structure and ground state.", "Learned potentials relaxed some other structures of this formula and put them higher, and DFT didn't calculate them, so one may still be lower.", "In r²SCAN, a gap as narrow as this crystal's is often half the real one, or less."]}, "run_times": {"this_property": ["r²SCAN relaxation in a fixed cell, 5 runs (14 atoms, 245 k-points): from 9 s (1 step) to 26 s (3 steps) on 16 vCPUs, summing to 83 s.", "r²SCAN single point with band energies, 3 runs (14 atoms, 144 k-points, bands at 45 k-points): 15 s each on 4 vCPUs (AMD EPYC), summing to 45 s.", "Together these used 25 vCPU-minutes."]}}